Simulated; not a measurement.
{"property": "core-level binding energies and their shifts (XPS)", "surface": "bare monoclinic ZrO₂(-111)", "species": "C4F6 (hexafluorobutadiene), adsorbed whole. 1 of its C is bonded to 1 O of the surface; 1 of its C is bonded to 1 Zr of the surface; 3 of its F are each bonded to 1 Zr of the surface.", "structure_from": "r²SCAN+rVV10 in our DFT code relaxed it, after a search with a learned potential. It's the lowest structure found in which the adsorbate stays whole, but the search also met a lower product of a reaction. In that functional it lies at -1.93 eV from the clean slab and the free adsorbate.", "series": ["Core levels after adsorption of the fluorocarbons on bare monoclinic ZrO₂(-111), changing the carbon frame", "Core levels after adsorption of C4F6 on bare oxides, changing the oxide", "Core levels after adsorption of C4F6 on monoclinic ZrO₂(-111), changing how the surface is ended"], "slab": "The slab was cut from the bulk crystal, with 3 trilayers, of which the lowest is held. Its back is bare and relaxed. Here its cell has 72 O, 36 Zr, 6 F and 4 C in all, on 1.33 nm², which makes 0.75 of the added species per nm².", "definition": "A binding energy is the energy that takes one electron out of that atom's core shell, with the other electrons relaxed and the nuclei held, as in the main line of an X-ray photoelectron spectrum (XPS). It counts from the clean face's vacuum level, with the substrate's own lines held where they are on the clean face, as spectra are aligned in practice. A measured spectrum counts from the sample's Fermi level, and so lies several eV lower, so it's the distances between the lines here, the substrate's included, that compare with one. A shift is this line less the other, so that a positive one is a higher binding energy. Its initial-state part is the change in the depth of the shell's Kohn–Sham level without a hole, and its final-state part is the rest, which is negative where the hole is better screened. Satellites, multiplets and vibrations are left out.", "method": "Plane-wave PAW DFT in VASP 6.6.1, in r²SCAN, HSE06 and PBEsol, all on that one structure, with a cutoff of 450 eV, real-space projectors, Gaussian smearing of 0.05 eV, the Γ point, and the Coulomb kernel cut off across the vacuum. The PAW files are O, Zr_sv, F and C. Each energy is the difference of two self-consistent total energies, with and without the hole (ΔSCF). The hole is spherical and has no spin, and the rest of the core is frozen. The runs have no spin. The electron leaves the slab. Our own classical correction turns the thin slab, with a hole in every cell, into a thick solid with one hole. It treats the hole as a charge in a layered dielectric (after Komsa and Pasquarello, Phys. Rev. Lett. 110, 095505, 2013), whose permittivity is the slab's own answer to a field in r²SCAN. With a hole the bands' fillings are held, with few or no empty bands, so VASP's warnings of too few bands and of their order are expected. The energy is minimised until a step gains under 3 meV, or for at most 16 steps (twice, if those still gain over 30), in PBEsol from the ground state's orbitals, and then in each other functional from the last one's. That aims at the state which grows out of the ground state, though where the hole pulls an empty level down, electrons can drift into it. Charges are Bader's, from critic2, and count the hole's own. They're only a rough guide to a shift, since a hole makes its atom's basin swell, and the border between two atoms of one element moves easily. So a species' gain of Bader electrons overstates what the hole draws from the slab, most of all where its atom is bonded to the surface. A bond here is a distance within about 0.4 Å of the sum of two covalent radii.", "scale": "The calculation gives only differences, so each functional is made to match one measured line of each element, which no shift depends on: F 1s at 694.31 eV in HF gas (as given by Beach, 1985); C 1s at 290.84 eV in CH4 gas (as given by Wang and Chong, 2025); Zr 3d5/2 at 178.8 eV from the Fermi level in zirconium (as given by the X-Ray Data Booklet), with HSE06 made to match r²SCAN on ZrCl4 gas instead; O 1s at 539.9 eV in H2O gas (as given by Ozaki et al., 2016). ", "known_errors": "Our lab check was on OH, water and small molecules on oxides, half of them on TiO₂. r²SCAN missed 14 measured shifts between two lines of one element in one sample by 0.30 eV on average, or 11% of their mean size (HSE06 by 0.31 eV and PBEsol by 0.29 eV), and by 1.1 at most, and had the right sign in 14 of the 14 of 0.2 eV or more. It missed 4 distances between lines of unlike elements by 0.34 eV on average, or 0.16% (HSE06 by 0.26 eV and PBEsol by 0.53 eV), and by 0.5 at most. That met our own marks. It had no case like this one, with such a species on this sort of substrate, so these values' errors may be larger. A transition metal's own line in a compound is less sure: r²SCAN missed 6 measured shifts of Ti, Cr, Fe and Co between gases by 0.45 eV on average, or 18% (HSE06 by 0.30 eV). The scale of Zr is set in a metallic crystal, and carries over to other materials less well. On such scales r²SCAN's binding energies of gases were off from measurements by -0.1 to +0.1 eV for Sn, -1.2 to -0.3 eV for Ti, -1.1 to -0.3 eV for Cr, +0.3 to +0.4 eV for Fe and +0.2 to +0.9 eV for Co (at most 0.3%), and no other element was tested. A distance between such a line and another element's has that error too, and shifts between like compounds should be surer. On the molecules by which we chose the PAW files, r²SCAN's shifts differed on average from those of all-electron PySCF, whose whole core relaxes, by 0.03 eV for F (3%; 8 molecules; 0.01 eV in the final-state part alone), 0.05 eV for C (1%; 10 molecules; 0.03 eV in the final-state part alone), 0.05 eV for Zr (2%; 4 molecules; 0.05 eV in the final-state part alone) and 0.03 eV for O (2%; 8 molecules; 0.05 eV in the final-state part alone). In tests on a few insulators and semiconductors, a line moved by 0.03 eV on average and 0.16 at most with the holes twice as far apart, at the same coverage (21 holes, in PBEsol); by 0.03 eV on average and 0.10 at most with a thicker slab (9 holes, in PBEsol); by 0.01 eV on average and 0.08 at most with a finer k-mesh (15 holes, in PBEsol); by 0.03 eV on average and 0.13 at most with a cutoff of 600 eV and exact projectors (9 holes, in r²SCAN). Between our thin slabs of one compound, the distance of the substrate's own lines from each other varies by up to about 0.4 eV (0.7 in SrTiO₃). No shift of a surface species from a free molecule was checked against measurements, and such a one also has the error of the face's vacuum level. The lines are for this coverage, and include the field of the species in the other cells. In three PBEsol tests outside metals, a quarter of the coverage moved a line by 0.14 to 0.37 eV, or 14 to 27% of the species' change to the vacuum level. A line also depends on its structure: bonds 0.02 Å shorter moved one molecule's Hf 4f by 0.22 eV.", "substrate": {"about": "Its own lines are of a hole on one atom near the clean slab's middle, which is only 4 Å under its outermost atoms, moved by their initial-state shifts to the mean of that element's atoms there.", "binding_energy_eV": {"Zr 3d5/2": {"r²SCAN": 186.73, "HSE06": 186.76, "PBEsol": 186.43}, "O 1s": {"r²SCAN": 535.15, "HSE06": 535.18, "PBEsol": 535.34}}, "standard_deviation_of_those_atoms'_levels_in_r²SCAN_eV": {"Zr": 0.09, "O": 0.29}, "electronic_permittivity_in_the_slab's_middle_in_r²SCAN": 4.9, "change_of_the_vacuum_level_from_the_clean_face's_in_r²SCAN_eV": 0.26}, "lines": [{"line": "F 1s", "atom": "F1", "which_is": "F in C4F6, bonded to C, and to Zr of the surface", "atoms_like_it_with_itself": 1, "bond_lengths_ang": {"C": [1.49], "surface Zr": [2.51]}, "height_over_the_clean_face's_outermost_heavy_atom_ang": 1.0, "binding_energy_eV": {"r²SCAN": 690.66, "HSE06": 690.66, "PBEsol": 690.69}, "shifts": [{"from": "free C4F6's F bonded to C (the one at 693.71 eV in r²SCAN, 1.35 Å from its heavy neighbour)", "eV": {"r²SCAN": -3.06, "HSE06": -3.11, "PBEsol": -3.01}, "initial-state_part_in_r²SCAN_eV": -0.92, "final-state_part_in_r²SCAN_eV": -2.14}], "in_r²SCAN": {"bader_charge_without_and_with_the_hole_e": [-0.66, 0.01], "species'_gain_of_bader_electrons_with_the_hole": 0.21, "correction_for_the_hole's_images_already_included_eV": 2.54}}, {"line": "F 1s", "atom": "F2", "which_is": "F in C4F6, bonded to C, and to Zr of the surface", "atoms_like_it_with_itself": 2, "bond_lengths_ang": {"C": [1.44], "surface Zr": [2.56]}, "height_over_the_clean_face's_outermost_heavy_atom_ang": 1.3, "binding_energy_eV": {"r²SCAN": 691.77, "HSE06": 691.79, "PBEsol": 691.73}, "shifts": [{"from": "free C4F6's F bonded to C (the mean of 2 such atoms, at 694.25 eV in r²SCAN, which lie from 693.71 to 694.79)", "eV": {"r²SCAN": -2.48, "HSE06": -2.51, "PBEsol": -2.51}, "initial-state_part_in_r²SCAN_eV": -0.7, "final-state_part_in_r²SCAN_eV": -1.78}], "in_r²SCAN": {"bader_charge_without_and_with_the_hole_e": [-0.67, 0.03], "species'_gain_of_bader_electrons_with_the_hole": 0.24, "range_of_the_like_atoms'_initial-state_shifts_from_this_one_eV": [0.0, 0.24], "correction_for_the_hole's_images_already_included_eV": 2.5}}, {"line": "C 1s", "atom": "C3", "which_is": "C in C4F6, bonded to 2 C and F, and to Zr of the surface", "atoms_like_it_with_itself": 1, "bond_lengths_ang": {"C": [1.43, 1.52], "F": [1.49], "surface Zr": [2.46]}, "height_over_the_clean_face's_outermost_heavy_atom_ang": 0.9, "binding_energy_eV": {"r²SCAN": 291.03, "HSE06": 291.24, "PBEsol": 291.09}, "shifts": [{"from": "free C4F6's C bonded to 2 C and F", "eV": {"r²SCAN": -3.14, "HSE06": -3.08, "PBEsol": -3.01}, "initial-state_part_in_r²SCAN_eV": -1.35, "final-state_part_in_r²SCAN_eV": -1.79}], "in_r²SCAN": {"bader_charge_without_and_with_the_hole_e": [0.29, -0.56], "species'_gain_of_bader_electrons_with_the_hole": 0.31, "correction_for_the_hole's_images_already_included_eV": 2.52}}, {"line": "C 1s", "atom": "C4", "which_is": "C in C4F6, bonded to 2 F and C, and to O of the surface", "atoms_like_it_with_itself": 1, "bond_lengths_ang": {"F": [1.36, 1.44], "C": [1.52], "surface O": [1.33]}, "height_over_the_clean_face's_outermost_heavy_atom_ang": 1.1, "binding_energy_eV": {"r²SCAN": 295.87, "HSE06": 296.18, "PBEsol": 295.68}, "shifts": [{"from": "free C4F6's C bonded to 2 F and C", "eV": {"r²SCAN": -0.23, "HSE06": -0.09, "PBEsol": -0.28}, "initial-state_part_in_r²SCAN_eV": 0.7, "final-state_part_in_r²SCAN_eV": -0.93}], "in_r²SCAN": {"bader_charge_without_and_with_the_hole_e": [1.74, 0.67], "species'_gain_of_bader_electrons_with_the_hole": 0.82, "correction_for_the_hole's_images_already_included_eV": 2.5}}, {"line": "F 1s", "atom": "F5", "which_is": "F in C4F6, bonded to C", "atoms_like_it_with_itself": 1, "bond_lengths_ang": {"C": [1.36]}, "height_over_the_clean_face's_outermost_heavy_atom_ang": 2.2, "binding_energy_eV": {"r²SCAN": 691.77, "HSE06": 691.79, "PBEsol": 691.75}, "shifts": [{"from": "free C4F6's F bonded to C (the one at 694.76 eV in r²SCAN, 1.31 Å from its heavy neighbour)", "eV": {"r²SCAN": -3.0, "HSE06": -3.02, "PBEsol": -3.0}, "initial-state_part_in_r²SCAN_eV": -1.63, "final-state_part_in_r²SCAN_eV": -1.37}], "in_r²SCAN": {"bader_charge_without_and_with_the_hole_e": [-0.66, 0.06], "species'_gain_of_bader_electrons_with_the_hole": 0.26, "correction_for_the_hole's_images_already_included_eV": 2.61}}, {"line": "F 1s", "atom": "F6", "which_is": "F in C4F6, bonded to C", "atoms_like_it_with_itself": 2, "bond_lengths_ang": {"C": [1.31]}, "height_over_the_clean_face's_outermost_heavy_atom_ang": 3.5, "binding_energy_eV": {"r²SCAN": 693.33, "HSE06": 693.38, "PBEsol": 693.28}, "shifts": [{"from": "free C4F6's F bonded to C (the mean of 2 such atoms, at 694.78 eV in r²SCAN)", "eV": {"r²SCAN": -1.44, "HSE06": -1.44, "PBEsol": -1.48}, "initial-state_part_in_r²SCAN_eV": -0.29, "final-state_part_in_r²SCAN_eV": -1.15}], "in_r²SCAN": {"bader_charge_without_and_with_the_hole_e": [-0.65, 0.07], "species'_gain_of_bader_electrons_with_the_hole": 0.18, "correction_for_the_hole's_images_already_included_eV": 2.81}}, {"line": "C 1s", "atom": "C7", "which_is": "C in C4F6, bonded to 2 C and F", "atoms_like_it_with_itself": 1, "bond_lengths_ang": {"C": [1.33, 1.43], "F": [1.41]}, "height_over_the_clean_face's_outermost_heavy_atom_ang": 1.7, "binding_energy_eV": {"r²SCAN": 292.24, "HSE06": 292.44, "PBEsol": 292.16}, "shifts": [{"from": "free C4F6's C bonded to 2 C and F", "eV": {"r²SCAN": -1.92, "HSE06": -1.88, "PBEsol": -1.93}, "initial-state_part_in_r²SCAN_eV": -0.48, "final-state_part_in_r²SCAN_eV": -1.44}], "in_r²SCAN": {"bader_charge_without_and_with_the_hole_e": [0.65, -0.64], "species'_gain_of_bader_electrons_with_the_hole": 0.22, "correction_for_the_hole's_images_already_included_eV": 2.65}}, {"line": "C 1s", "atom": "C8", "which_is": "C in C4F6, bonded to 2 F and C", "atoms_like_it_with_itself": 1, "bond_lengths_ang": {"F": [1.3, 1.31], "C": [1.33]}, "height_over_the_clean_face's_outermost_heavy_atom_ang": 2.9, "binding_energy_eV": {"r²SCAN": 294.61, "HSE06": 294.8, "PBEsol": 294.44}, "shifts": [{"from": "free C4F6's C bonded to 2 F and C", "eV": {"r²SCAN": -1.48, "HSE06": -1.47, "PBEsol": -1.52}, "initial-state_part_in_r²SCAN_eV": -0.15, "final-state_part_in_r²SCAN_eV": -1.33}], "in_r²SCAN": {"bader_charge_without_and_with_the_hole_e": [1.09, 0.28], "species'_gain_of_bader_electrons_with_the_hole": 0.23, "correction_for_the_hole's_images_already_included_eV": 2.65}}, {"line": "Zr 3d5/2", "atom": "Zr9", "which_is": "surface Zr bonded to 6 O, and to C and F of the species", "atoms_like_it_with_itself": 1, "bond_lengths_ang": {"O": [2.11, 2.15, 2.16, 2.16, 2.17, 2.23], "species C": [2.46], "species F": [2.71]}, "height_over_the_clean_face's_outermost_heavy_atom_ang": -1.3, "binding_energy_eV": {"r²SCAN": 186.44, "HSE06": 186.47, "PBEsol": 186.14}, "shifts": [{"from": "the substrate's own line", "eV": {"r²SCAN": -0.29, "HSE06": -0.29, "PBEsol": -0.29}, "initial-state_part_in_r²SCAN_eV": -0.23, "final-state_part_in_r²SCAN_eV": -0.06}], "in_r²SCAN": {"bader_charge_without_and_with_the_hole_e": [2.6, 2.6], "correction_for_the_hole's_images_already_included_eV": 2.25}}, {"line": "O 1s", "atom": "O10", "which_is": "surface O bonded to 2 Zr, and to C of the species", "atoms_like_it_with_itself": 1, "bond_lengths_ang": {"Zr": [2.21, 2.28], "species C": [1.33]}, "height_over_the_clean_face's_outermost_heavy_atom_ang": 0.1, "binding_energy_eV": {"r²SCAN": 537.12, "HSE06": 537.15, "PBEsol": 537.17}, "shifts": [{"from": "the substrate's own line", "eV": {"r²SCAN": 1.97, "HSE06": 1.98, "PBEsol": 1.83}, "initial-state_part_in_r²SCAN_eV": 0.79, "final-state_part_in_r²SCAN_eV": 1.18}], "in_r²SCAN": {"bader_charge_without_and_with_the_hole_e": [-1.3, -0.76], "correction_for_the_hole's_images_already_included_eV": 2.38}}, {"line": "Zr 3d5/2", "atom": "Zr11", "which_is": "surface Zr bonded to 6 O, and to F of the species", "atoms_like_it_with_itself": 2, "bond_lengths_ang": {"O": [2.05, 2.11, 2.13, 2.14, 2.21, 2.26], "species F": [2.51]}, "height_over_the_clean_face's_outermost_heavy_atom_ang": -1.1, "binding_energy_eV": {"r²SCAN": 186.87, "HSE06": 186.93, "PBEsol": 186.55}, "shifts": [{"from": "the substrate's own line", "eV": {"r²SCAN": 0.14, "HSE06": 0.17, "PBEsol": 0.12}, "initial-state_part_in_r²SCAN_eV": 0.11, "final-state_part_in_r²SCAN_eV": 0.03}], "in_r²SCAN": {"bader_charge_without_and_with_the_hole_e": [2.66, 2.69], "range_of_the_like_atoms'_initial-state_shifts_from_this_one_eV": [0.0, 0.19], "correction_for_the_hole's_images_already_included_eV": 2.19}}], "agreement_of_the_functionals": {"shifts_whose_sign_they_agree_on": 10, "shifts_whose_sign_they_disagree_on": 0, "other_shifts_within_0.1_eV_of_zero_in_one_or_more": 1, "their_mean_span": "0.07 eV, or 4% of the shifts' mean size"}, "clean_face's_top_atoms'_binding_energies_in_r²SCAN_eV": ["O bonded to 2 Zr, 0.0 Å deep: 534.21", "Zr bonded to 6 O, 1.4 Å deep: 186.75", "O bonded to 3 Zr, 0.4 Å deep: 534.88", "Zr bonded to 7 O, 1.4 Å deep: 186.50", "O bonded to 4 Zr, 2.1 Å deep: 535.05", "O bonded to 3 Zr, 0.9 Å deep: 534.73", "O bonded to 3 Zr, 2.5 Å deep: 534.99"], "structure": {"about": "In Å, with z along the outward normal. The atoms with lines are numbered, and the rest of the species and the slab's nearest atoms follow.", "cell_ang": [[11.97, 0.0, 0.0], [-4.981, 11.115, 0.0], [0.0, 0.0, 23.0]], "atoms": ["F1 0.00 0.00 0.00", "F2 -3.56 0.52 0.35", "C3 -1.23 0.83 -0.13", "C4 -2.33 -0.19 0.11", "F5 -2.13 -0.90 1.25", "F6 -1.55 3.46 2.48", "C7 -1.13 1.98 0.73", "C8 -1.58 2.26 1.95", "Zr9 -1.13 1.97 -2.30", "O10 -2.62 -1.02 -0.89", "Zr11 1.34 -0.46 -2.08", "F -0.53 3.08 0.10", "F -2.15 1.40 2.74", "O 1.40 -0.83 -4.10", "O -3.16 1.39 -2.21", "O 0.94 1.60 -1.80", "O 3.39 0.11 -2.17", "O 0.15 -2.14 -1.51", "O -0.72 -0.05 -2.91", "O 0.05 3.60 -3.10", "O -2.30 3.77 -2.09", "Zr -1.61 -2.03 -2.57", "O 2.63 -2.23 -1.82", "O -1.50 1.91 -4.50", "Zr -4.46 -0.17 -1.94", "O -3.45 -1.13 -3.40", "O -2.89 -3.56 -2.03", "O -5.53 1.69 -1.45", "O 0.84 5.42 -1.45", "O 6.41 -2.07 -1.48", "Zr 1.96 3.51 -1.92", "Zr -0.34 0.10 -5.01", "Zr -4.30 3.22 -2.19", "Zr 4.50 -1.71 -2.39", "Zr -0.20 3.54 -5.25", "Zr -1.05 5.45 -2.41", "Zr 1.32 -3.97 -1.86"]}, "run_times": ["the ground state of a slab in VASP, in PBEsol and then r²SCAN and then HSE06, with its answer to a field (118 atoms): 3,753 s on 16 vCPUs (AMD EPYC).", "a core hole of a slab in VASP, in PBEsol and then r²SCAN and then HSE06, 11 runs (118 atoms): 1,436 to 3,076 s each on 16 vCPUs (AMD EPYC, Intel Xeon)."]}